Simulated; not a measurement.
{"material": "amorphous SiO₂/largely crystalline HfO₂ with an oxide layer of 75% Be and 25% Sr", "family": "dipole layers between amorphous silica and largely crystalline hafnia", "design": {"dopant": "Be", "codopant": "Sr", "share": 25}, "added_cations_1e14_per_cm2": {"Be": 5.44, "Sr": 1.81}, "method": "Learned potentials made this structure. NEP89 quenched the two films, and PET-MAD relaxed them, and then, with every mass set to 25 u, melted the middle of the stack at 5000 K, held it at 3200 K for 4.5 ps, cooled it to 1400 K in 9 ps and then to 100 K, and relaxed it. r²SCAN at 500 eV (PAW, Γ point, dipole correction) then relaxed it for up to 12 steps, towards 0.12 eV/Å. Atoms tagged 0 stayed where the potentials put them, and those tagged 2 moved as one body. The undoped stacks' and crystalline oxides' values were calculated beforehand in the DFT code, with the same PAW files. A threshold shift is the vacuum step of a blank, which is the same stack with a layer of HfO₂, less this stack's.", "check_against_measurements": "This method missed its check: for six elements, differences between mean shifts were 0.32 V off, where 0.25 was allowed and predicting no change gives 0.44. That supports a large change's direction, and not its size. The other quantities are unchecked. No measured shift was compared for Be. Measured with Sr alone, in other stacks: the most negative of five caps of unknown dose (Kirsch et al., Applied Physics Letters, 2008), whose shifts were 0.25 to 0.6 V in size (Sivasubramani et al., VLSI Symposium 2007).", "limits": "There is no silicon channel, gate metal or fixed charge, and the layer was put at the interface by hand. The potentials have no explicit long-range electrostatics. PET-MAD's energies favour large dipoles more than r²SCAN's do, so it probably exaggerates differences between layers. The slab's free faces can set its gap. The melt's height is fixed by an assumed volume for each oxide, which the added thickness mostly repeats.", "note": "This is one small glass. Its step scatters from glass to glass by 0.6 to 1.2 V, depending on the layer, so only the mean of many is a prediction. A state's shares are as the DFT code divides it among the atoms, and another division would give other shares.", "zero_of_the_shifts": "The blank only adds HfO₂ to HfO₂, which should shift nothing, yet its vacuum step lies 0.26 ± 0.05 V from that of the stack with no layer, for an unknown cause. So the zero of these shifts is unsure by about that much, and those from the blank were mostly more negative than the measured ones.", "threshold_shift_of_all_cells_V": {"mean": -0.321, "standard_error": 0.072, "cells": 128, "mean_from_the_stack_with_no_layer": -0.056}, "r2SCAN": {"vacuum_step_hafnia_less_silica_eV": -2.593, "slab_gap_eV": 3.317, "highest_filled_state_shares": {"O": 0.95, "Si": 0.03, "Hf": 0.0, "Be": 0.02, "Sr": 0.0}, "lowest_empty_state_shares": {"O": 0.4, "Si": 0.0, "Hf": 0.6, "Be": 0.0, "Sr": 0.0}, "threshold_shift_V": 1.796, "largest_force_left_eV_per_angstrom": 0.117, "dopants": {"Be": {"effective_coordination_number": 2.92, "oxygen_bond_angstrom": 1.546, "share_of_its_oxygens_on_Si": 0.25, "share_of_its_oxygens_on_Hf": 0.81}, "Sr": {"effective_coordination_number": 5.5, "oxygen_bond_angstrom": 2.532, "share_of_its_oxygens_on_Si": 0.6, "share_of_its_oxygens_on_Hf": 0.6}}, "Si_O_Si_bridges": 42, "oxygens_on_one_Si": 12, "O_O_bonds": 0}, "structure_from_the_learned_potentials": {"cell_angstrom": [10.5, 10.5, 28.0], "elements": "O Si O O Si O O O Si O O O Si Si O O Si O O Si Si Si O O O O O O O Si Si O O Si O Si Si O Si O O O O O O O Si O O Si O Si O Si O Si O O O Si O O O Si O O Si Si O O O O O O Hf O O Hf O Hf O Hf O O Hf O O O O O O Hf O O Hf Hf O O Hf O Hf O O O O O O Hf Hf Hf O Hf O Hf Hf O Hf O O O O Hf O O O Hf Hf O O Hf O O O Hf O O Hf O O O Hf O O O O Be O O O Be Be Be Sr O Sr O Be O O Be", "tags": "1110100111100111100000000110110111001101000010001111101001101001000010112221222212112121221121211111221121111122211211221122122112221211122212211111111111111111", "positions_angstrom": [[0.331, 8.424, 12.412], [10.477, 9.847, 11.65], [5.99, 6.18, 9.135], [5.727, 4.44, 7.319], [4.277, 8.442, 11.559], [9.86, 3.636, 5.919], [4.069, 10.345, 7.658], [7.655, 8.038, 10.551], [1.776, 0.28, 15.606], [6.792, 3.718, 9.581], [5.655, 7.978, 12.29], [3.89, 1.062, 5.316], [5.192, 7.603, 6.104], [7.139, 2.097, 9.623], [0.958, 4.601, 9.836], [3.229, 5.754, 9.139], [1.615, 5.967, 9.263], [2.062, 2.992, 5.668], [9.553, 6.292, 6.077], [6.739, 4.906, 8.477], [4.602, 10.347, 6.113], [10.162, 10.208, 6.545], [0.714, 2.523, 7.856], [4.682, 3.587, 5.231], [3.867, 2.398, 7.574], [8.091, 7.695, 13.282], [1.856, 9.188, 15.289], [0.279, 1.008, 5.748], [0.314, 2.09, 10.324], [8.568, 8.724, 9.402], [3.622, 2.554, 5.954], [1.315, 7.112, 10.373], [2.821, 1.762, 12.318], [7.163, 7.452, 11.97], [6.201, 0.14, 6.28], [4.479, 6.776, 8.947], [1.466, 7.323, 11.997], [1.468, 10.299, 11.162], [4.22, 1.172, 8.6], [3.196, 1.183, 9.808], [7.399, 4.626, 5.343], [4.439, 8.884, 5.406], [8.222, 4.952, 7.79], [5.248, 6.187, 5.309], [5.809, 1.382, 8.94], [1.017, 6.368, 7.785], [5.783, 4.693, 5.727], [9.318, 7.638, 8.413], [1.219, 6.033, 12.867], [0.197, 3.632, 10.87], [4.094, 10.045, 11.628], [2.876, 0.564, 11.267], [9.705, 0.27, 12.687], [8.778, 4.847, 6.244], [7.075, 1.569, 11.134], [7.301, 9.563, 6.783], [8.658, 9.953, 6.004], [0.736, 3.517, 12.363], [2.997, 7.796, 12.298], [10.303, 7.266, 7.169], [8.652, 1.946, 8.961], [10.142, 0.188, 8.099], [4.367, 7.405, 7.474], [8.139, 4.637, 12.213], [7.586, 9.566, 8.386], [0.325, 8.695, 6.515], [10.347, 1.604, 8.867], [0.586, 2.57, 6.24], [9.15, 4.146, 11.059], [6.732, 8.081, 6.38], [9.616, 9.578, 10.293], [4.333, 7.972, 10.016], [8.801, 9.456, 20.754], [5.301, 6.733, 20.954], [1.802, 8.208, 22.339], [7.317, 8.173, 18.58], [3.543, 1.812, 22.763], [0.048, 0.371, 21.233], [5.294, 4.204, 20.757], [0.048, 5.62, 21.24], [0.027, 5.252, 19.132], [5.303, 8.207, 22.344], [3.54, 5.643, 19.054], [3.093, 1.15, 15.186], [7.049, 0.369, 21.24], [2.124, 0.428, 17.213], [7.047, 1.809, 22.768], [8.918, 4.934, 13.634], [0.051, 9.503, 22.706], [1.799, 6.733, 20.951], [0.103, 8.61, 17.606], [8.752, 4.534, 18.552], [1.798, 1.484, 20.947], [7.551, 7.848, 15.91], [8.795, 2.956, 22.344], [3.932, 1.723, 17.195], [3.669, 10.417, 19.104], [5.627, 2.736, 18.262], [7.234, 1.584, 17.357], [4.959, 7.667, 17.83], [1.796, 2.955, 22.34], [7.054, 9.503, 22.716], [1.402, 5.333, 16.817], [8.669, 2.698, 18.177], [3.551, 7.063, 22.763], [0.389, 0.9, 15.209], [8.442, 0.023, 16.895], [6.132, 3.664, 14.674], [1.676, 9.633, 18.651], [1.524, 7.465, 16.208], [0.048, 1.808, 22.764], [3.549, 5.62, 21.238], [8.8, 6.734, 20.952], [3.475, 2.699, 13.884], [1.901, 4.585, 18.594], [8.798, 1.486, 20.951], [8.623, 6.488, 14.874], [7.123, 0.229, 19.135], [3.553, 9.505, 22.715], [0.052, 7.061, 22.768], [2.658, 2.899, 18.156], [8.925, 9.467, 18.462], [5.306, 9.454, 20.758], [5.299, 1.482, 20.954], [6.827, 5.172, 19.0], [8.802, 8.207, 22.341], [7.048, 5.619, 21.242], [8.387, 5.5, 16.807], [5.897, 5.632, 15.525], [3.548, 0.37, 21.237], [7.039, 4.251, 22.718], [1.805, 9.454, 20.754], [4.563, 3.024, 15.817], [5.295, 2.957, 22.343], [7.472, 2.504, 15.596], [0.0, 0.129, 19.185], [5.524, 9.5, 18.637], [8.79, 4.206, 20.76], [7.053, 7.059, 22.769], [1.796, 4.204, 20.757], [6.688, 6.725, 17.219], [0.041, 4.251, 22.714], [3.544, 4.254, 22.715], [3.107, 6.314, 15.383], [4.445, 4.576, 13.745], [5.736, 3.935, 19.2], [10.344, 7.218, 15.194], [2.444, 7.839, 18.032], [1.9, 3.951, 14.52], [6.423, 2.179, 12.312], [2.218, 5.02, 15.542], [1.296, 4.614, 13.231], [9.378, 9.535, 14.735], [7.165, 5.828, 11.783], [9.654, 2.364, 13.884], [7.224, 3.443, 12.834], [4.435, 5.74, 14.777], [5.375, 2.098, 13.456], [5.459, 0.31, 17.106], [3.684, 7.003, 18.315]]}, "structure_after_r2SCAN": {"cell_angstrom": [10.5, 10.5, 28.0], "elements": "O Si O O Si O O O Si O O O Si Si O O Si O O Si Si Si O O O O O O O Si Si O O Si O Si Si O Si O O O O O O O Si O O Si O Si O Si O Si O O O Si O O O Si O O Si Si O O O O O O Hf O O Hf O Hf O Hf O O Hf O O O O O O Hf O O Hf Hf O O Hf O Hf O O O O O O Hf Hf Hf O Hf O Hf Hf O Hf O O O O Hf O O O Hf Hf O O Hf O O O Hf O O Hf O O O Hf O O O O Be O O O Be Be Be Sr O Sr O Be O O Be", "tags": "1110100111100111100000000110110111001101000010001111101001101001000010112221222212112121221121211111221121111122211211221122122112221211122212211111111111111111", "positions_angstrom": [[0.43, 8.397, 12.424], [10.58, 9.813, 11.631], [5.989, 6.171, 9.149], [5.727, 4.44, 7.319], [4.38, 8.389, 11.571], [9.86, 3.636, 5.919], [4.069, 10.345, 7.658], [7.741, 7.991, 10.576], [2.124, 0.098, 15.651], [6.814, 3.716, 9.584], [5.754, 7.879, 12.287], [3.89, 1.062, 5.316], [5.192, 7.603, 6.104], [7.149, 2.092, 9.591], [1.024, 4.543, 9.757], [3.249, 5.742, 9.129], [1.638, 5.946, 9.241], [2.062, 2.992, 5.668], [9.553, 6.292, 6.077], [6.739, 4.906, 8.477], [4.602, 10.347, 6.113], [10.162, 10.208, 6.545], [0.714, 2.523, 7.856], [4.682, 3.587, 5.231], [3.867, 2.398, 7.574], [8.225, 7.613, 13.303], [2.244, 9.008, 15.362], [0.279, 1.008, 5.748], [0.366, 2.034, 10.323], [8.593, 8.729, 9.401], [3.622, 2.554, 5.954], [1.344, 7.038, 10.408], [2.935, 1.637, 12.433], [7.278, 7.374, 11.989], [6.201, 0.14, 6.28], [4.479, 6.776, 8.947], [1.559, 7.276, 12.017], [1.576, 10.239, 11.143], [4.22, 1.172, 8.6], [3.274, 1.193, 9.871], [7.399, 4.626, 5.343], [4.439, 8.884, 5.406], [8.222, 4.952, 7.79], [5.248, 6.187, 5.309], [5.821, 1.392, 8.9], [1.017, 6.368, 7.785], [5.783, 4.693, 5.727], [9.318, 7.638, 8.413], [1.345, 6.009, 12.941], [0.326, 3.588, 10.834], [4.209, 9.993, 11.654], [2.981, 0.503, 11.301], [9.872, 0.267, 12.698], [8.778, 4.847, 6.244], [7.112, 1.502, 11.079], [7.301, 9.563, 6.783], [8.658, 9.953, 6.004], [0.968, 3.516, 12.289], [3.091, 7.75, 12.301], [10.303, 7.266, 7.169], [8.674, 1.966, 8.946], [10.142, 0.188, 8.099], [4.367, 7.405, 7.474], [8.302, 4.555, 12.245], [7.586, 9.566, 8.386], [0.325, 8.695, 6.515], [10.347, 1.604, 8.867], [0.586, 2.57, 6.24], [9.292, 4.106, 11.071], [6.732, 8.081, 6.38], [9.666, 9.561, 10.308], [4.37, 7.968, 10.019], [9.224, 9.301, 20.807], [5.724, 6.578, 21.006], [2.225, 8.052, 22.392], [7.715, 8.044, 18.618], [3.966, 1.656, 22.816], [0.471, 0.216, 21.286], [5.717, 4.048, 20.81], [0.471, 5.464, 21.293], [0.436, 5.111, 19.191], [5.726, 8.051, 22.397], [3.943, 5.486, 19.084], [3.421, 1.007, 15.24], [7.472, 0.214, 21.293], [2.484, 0.252, 17.262], [7.47, 1.654, 22.821], [9.101, 4.846, 13.662], [0.474, 9.347, 22.759], [2.222, 6.577, 21.004], [0.464, 8.429, 17.692], [9.155, 4.434, 18.57], [2.221, 1.328, 21.0], [7.809, 7.749, 15.954], [9.218, 2.8, 22.397], [4.28, 1.57, 17.232], [4.065, 10.266, 19.161], [6.003, 2.613, 18.31], [7.612, 1.463, 17.397], [5.326, 7.541, 17.925], [2.218, 2.8, 22.394], [7.477, 9.347, 22.77], [1.728, 5.148, 16.85], [9.055, 2.606, 18.187], [3.974, 6.908, 22.816], [0.736, 0.707, 15.23], [8.821, -0.102, 16.948], [6.42, 3.528, 14.72], [2.079, 9.458, 18.704], [1.789, 7.308, 16.256], [0.471, 1.653, 22.817], [3.972, 5.464, 21.291], [9.223, 6.578, 21.005], [3.739, 2.567, 13.932], [2.298, 4.433, 18.628], [9.221, 1.331, 21.004], [8.869, 6.424, 14.87], [7.527, 0.101, 19.191], [3.976, 9.35, 22.768], [0.475, 6.905, 22.82], [3.006, 2.723, 18.227], [9.319, 9.345, 18.513], [5.729, 9.298, 20.811], [5.722, 1.327, 21.007], [7.236, 5.031, 19.066], [9.225, 8.051, 22.394], [7.471, 5.463, 21.294], [8.744, 5.41, 16.838], [6.214, 5.496, 15.586], [3.971, 0.214, 21.29], [7.462, 4.096, 22.771], [2.228, 9.299, 20.807], [4.852, 2.903, 15.877], [5.718, 2.802, 22.396], [7.778, 2.368, 15.635], [0.416, -0.029, 19.24], [5.924, 9.37, 18.685], [9.213, 4.05, 20.813], [7.476, 6.904, 22.822], [2.219, 4.049, 20.81], [7.037, 6.597, 17.276], [0.464, 4.096, 22.767], [3.967, 4.099, 22.768], [3.412, 6.171, 15.426], [4.734, 4.442, 13.815], [6.131, 3.806, 19.248], [10.585, 7.162, 15.243], [2.787, 7.649, 18.068], [2.136, 3.862, 14.484], [6.622, 2.079, 12.331], [2.51, 4.889, 15.542], [1.549, 4.571, 13.193], [9.572, 9.482, 14.7], [7.312, 5.743, 11.834], [10.084, 2.318, 13.938], [7.448, 3.318, 12.853], [4.744, 5.608, 14.836], [5.615, 1.967, 13.504], [5.841, 0.187, 17.164], [4.045, 6.847, 18.335]]}, "run_times": ["melt and quench of 2 cells with the learned potential PET-MAD, 64 runs (160 atoms): 2,404 to 5,234 s each on 4 vCPUs (AMD EPYC, Intel Xeon).", "r²SCAN relaxation, 128 runs (160 atoms): 104 to 851 s each on 16 vCPUs (AMD EPYC, Intel Xeon).", "HSE06 single point, 4 runs (160 atoms): 372 to 573 s each on 16 vCPUs (AMD EPYC, Intel Xeon)."]}